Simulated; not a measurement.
{"formula": "Ni2CoSe2", "space_group": "Ibam", "property": "plasma frequency and Fermi velocity", "method": {"name": "r²SCAN", "program": "The DFT code and BoltzTraP2 26.3.1", "known_error": "In our tests on 28 metals, its plasma frequencies missed the measured ones by 13% in the median and were mostly too high, most of all in the magnets Fe and FeSn, at 1.7 and 2.6 times the measured."}, "notes": ["BoltzTraP2 interpolated the bands from 340 irreducible k-points. The sums over the Fermi surface are at 300 K, without spin–orbit coupling. The plasma frequency is Drude's, unscreened. All electrons are taken to have one mean free path λ, which isn't calculated. Correlations that make electrons heavier are left out.", "These are the figures of the magnetic order that is given, and can change much with that order."], "caution": "The crystal's structure or ground state is in some doubt; see the notes after the results.", "structure": {"cell": {"a": 5.741, "b": 9.827, "c": 4.882}, "sites": [["Ni", "8j", 0.1331, 0.3892, 0], ["Co", "4a", 0, 0, 0.25], ["Se", "8j", 0.2367, 0.1428, 0]], "relaxed_in": "r²SCAN", "starting_structure": "a calculated one from the Alexandria database"}, "values": {"plasma_frequency_eV": 2.23, "rms_fermi_velocity_1e5_m_per_s": 2.76, "resistivity_times_mean_free_path_1e-16_ohm_m2": 29.5, "lowest_plasma_frequency_eV": 1.06, "highest_plasma_frequency_eV": 2.71, "resistivity_times_mean_free_path_along_best_axis_1e-16_ohm_m2": 20.8, "resistivity_times_mean_free_path_along_worst_axis_1e-16_ohm_m2": 105}, "ground_state": {"method": "r²SCAN", "program": "dft", "energy_above_hull_meV_per_atom": 128, "magnetic_order": "antiferromagnetic"}, "notes_on_the_results": {"notes": ["The plasma frequency is 2.71 eV along c, 2.54 along a and 1.06 along b, with a root mean square of 2.23. On their own k-mesh, these sums have 0.34 states per eV and atom at the Fermi level.", "The resistivity times λ is 20.8 × 10⁻¹⁶ Ω m² along c, 22.7 along a and 105 along b, with a harmonic mean of 29.5.", "The remaining notes are on the crystal's structure and ground state.", "DFT often gives a metal weak moments that the real one lacks, so this one's may not be real."]}, "run_times": {"this_property": ["r²SCAN single point with band energies, 6 runs (20 atoms, 360 k-points, spin-polarised): from 52 s (bands at 150 k-points) to 2.4 min (bands at 320 k-points) on 16 vCPUs, summing to 9.8 min.", "BoltzTraP2, band interpolation and Boltzmann transport, 3 runs (20 atoms): from 4 s (20 bands, 56 irreducible k-points) to 6 s (22 bands, 340 irreducible k-points) on 4 vCPUs (Intel Xeon), summing to 14 s.", "Together these used 2.6 vCPU-hours."]}}